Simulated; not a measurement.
{"formula": "Nb4VW3", "space_group": "Pmmn", "property": "magnetic ground state among collinear orders", "method": {"name": "r²SCAN", "program": "dft", "known_error": "On metals of V to Ni other than oxides and halides in our tests, it told rightly whether a magnet has a net moment or is an antiferromagnet in 82 of 96, made strong magnets' net moments 14% too large on average, and gave moments to 13 of 22 that have no magnetic order. Its competing phases and elements may have used any of our builds. Put on one zero, their energies agreed within 0.13 meV per atom in nine of ten, but about one magnetic run in fifty ended in another state."}, "notes": ["The moments are spins alone, and a site's is that within a sphere whose radius is about 0.4 of its atom's shortest bond.", "A label such as Nb1 counts that element's sites, in the structure's order.", "The values with spin–orbit coupling rest on a further run, with no atom moved and the spins started along c. All the others leave it out.", "Plain r²SCAN's moments in the antiferromagnetic metals that we tested were about right where the measured ones are large, but 1 to 2 μB too high where those are about 2 μB or less. Plain r²SCAN also gives moments, small or large, to many metals that have no magnetic order."], "caution": "Some of these results are doubtful; see the notes after them.", "structure": {"origin_choice": 2, "cell": {"a": 4.528, "b": 9.029, "c": 6.476}, "sites": [["Nb", "2a", 0.25, 0.25, 0.1325], ["Nb", "2b", 0.25, 0.75, 0.1336], ["Nb", "4e", 0.25, 0.0007, 0.8691], ["V", "2a", 0.25, 0.25, 0.6146], ["W", "2b", 0.25, 0.75, 0.6185], ["W", "4e", 0.25, 0.5012, 0.3824]], "relaxed_in": "r²SCAN", "starting_structure": "a calculated one from the Alexandria database"}, "values": {"magnetic_order": "antiferromagnetic", "kind_of_order_is_decided_in_this_method": false, "net_moment_μB_per_formula_unit": 0.0, "site_moments_μB": {"Nb1": [0.04, -0.04], "V": [0.5, -0.5], "W1": [0.04, -0.04]}, "with_spin_orbit": {"sizes_of_spin_moments_μB": {"V": 0.62}}, "without_it_on_the_same_k_points": {"sizes_of_spin_moments_μB": {"V": 0.64}}, "list_of_orders": [{"order": "the ground state's order (spins opposed in all of the V–V pairs at 6.48 Å)", "energy_meV_per_magnetic_atom": -0.8}, {"order": "parallel spins (0.1 μB on V)", "energy_meV_per_magnetic_atom": 0}, {"order": "no moments", "energy_meV_per_magnetic_atom": 0.5}]}, "ground_state": {"method": "r²SCAN", "program": "dft", "energy_above_hull_meV_per_atom": 44}, "notes_on_the_results": {"notes": ["By their coarse meshes of k-points, the list's energies can be several meV off.", "The magnetic order is undecided, since the lowest states are too close to rank with confidence. The values are for one of them. Spins are parallel out to 5.26 Å, and opposed in all of the V–V pairs at 6.48 Å and in all at 7.10 Å. The spins form (001) layers 1.5 to 5.0 Å apart, two up and two down. DFT often gives a metal weak moments that the real one lacks, so this one's may not be real.", "This is the lowest state found from 14 collinear starts. The list's distances and energies, per V, are from rougher runs with fewer k-points, on the structure relaxed from parallel spins. With the two compared states relaxed and with the full k-points, this state lies 2.9 meV per V below parallel spins."]}}